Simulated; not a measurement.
{"formula": "Ag2InSnS4", "space_group": "Pmn2_1", "property": "surface energy and work function", "of": {"face": "(0 1 0)", "termination": "2 S, with 2 Ag at 0.11 Å beneath it as cut"}, "method": {"name": "r²SCAN+rVV10 on a slab", "program": "dft", "known_error": "In our r²SCAN tests, work functions were 0.2 eV too low on average and up to 0.7 (37 faces of 16 crystals), and five elements' mean surface energies within 21% of measurement; compounds' are untested."}, "notes": ["The surface stress is rough: in our test on one face of a metal, it went from 0.8 to 1.9 N/m with the mesh and the thickness.", "The cut breaks 7.0 Ag–S (2.58 Å) bonds per nm², for the two new faces together.", "The slab is bare and stoichiometric. A learned potential (PET-OMat) chose its cut and starting positions, from which r²SCAN+rVV10 relaxed it, with its middle held. A reconstruction may have been missed, and no other thickness was tried.", "The values leave out spin–orbit coupling."], "caution": "Some of these results are doubtful; see the notes after them.", "values": {"surface_energy_J_per_m2": 0.3, "work_function_eV": 4.82, "tensile_surface_stress_averaged_over_directions_N_per_m": 0.2, "outer_atoms_move_out_from_slab_middle_A": {"S": 0.1}}, "structure": {"cell": {"a": 8.763, "b": 6.887, "c": 6.528}, "sites": [["Ag", "4b", 0.2525, 0.1882, 0], ["In", "2a", 0, 0.662, 0.0014], ["Sn", "2a", 0, 0.3043, 0.5149], ["S", "2a", 0, 0.3224, 0.1294], ["S", "2a", 0, 0.6552, 0.6175], ["S", "4b", 0.236, 0.8284, 0.1103]], "relaxed_in": "r²SCAN+rVV10", "starting_structure": "a calculated one from the Alexandria database", "slab": {"atoms": 32, "thickness_A": 13.8, "surface_cell": {"a": 6.53, "b": 8.76, "gamma": 90.0}}}, "ground_state": {"method": "r²SCAN+rVV10", "program": "dft", "energy_above_hull_meV_per_atom": 124, "magnetic_order": "none"}, "notes_on_the_results": {"notes": ["The atoms of so soft a crystal can stay where the learned potential left them, with forces under the limit, so the outer atoms' moves are unsure."]}, "run_times": {"this_property": ["The learned potential PET-OMat, first guess at the structure, which DFT may not use (16 atoms): 12 s on 4 vCPUs (AMD EPYC).", "The learned potential PET-OMat, screening and relaxations of candidate slabs, 4 runs (at most 112 atoms): from 49 s (1 face) to 5.9 min (13 faces) on 16 vCPUs (Intel Xeon), summing to 8.6 min.", "r²SCAN+rVV10 relaxation in a fixed cell, 4 runs (32 atoms, cell with vacuum): from 38 s (30 k-points, 4 steps) to 86 s (36 k-points, 7 steps) on 16 vCPUs (AMD EPYC), summing to 4.2 min.", "r²SCAN+rVV10 single point, 7 runs: from 29 s (16 atoms, 630 k-points) to 1.8 min (32 atoms, 72 k-points, cell with vacuum) on 16 vCPUs, summing to 6.5 min.", "r²SCAN+rVV10 single point with band energies, 2 runs (32 atoms, 45 k-points, bands at 14 k-points, cell with vacuum): 68 s to 1.8 min each on 16 vCPUs.", "Together these used 5.9 vCPU-hours.", "These runs were for 4 cuts of its faces together."]}}